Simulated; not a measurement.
{"film": "amorphous In–Ga–Zn oxide (In:Ga:Zn = 1:1:2)", "defect": "one H in an oxygen vacancy", "series": "Single H atoms in oxygen vacancies in amorphous In–Ga–Zn oxide (In:Ga:Zn = 1:1:2), from site to site", "method": "Plane-wave PAW DFT in our DFT code, at the one k-point (¼, ¼, ¼) and at the film's own fixed lattice. r²SCAN found the structures, with the middle of a smooth cutoff at 330 eV in the searches and then at 540 eV. HSE06, DD-PBE0 and HISS are single points at those structures, at 510 eV. DD-PBE0 has 1/ε∞ = 0.28 of exact exchange, by the film's calculated ε∞, and HISS is a double range-separated hybrid. An even number of electrons was relaxed without spin, and then tested for a lower magnetic state in r²SCAN, but in the hybrids only at saddles with a narrow gap. \"HSE06, relaxed\" is no single point, but has each structure converged again in HSE06. At each charge DFT relaxed starting structures about the site, and for a full shell that stayed there a learned potential proposed more. The lowest form at the site was taken, which needn't be the lowest in the cell. Where hops were searched, it then settled, step by step, into any lower minimum that it reaches with its electrons kept, either over less than 0.2 eV or, if that minimum is no hop away, by a way no higher than its lowest hop. Values are for the settled form unless they say otherwise. Only forms with the H on metal were searched, and a hydroxyl beside trapped electrons may lie lower. Further electrons count as the defect's if a metal within 4.2 Å of the H has a good share of them, so their trap may be a new bond beside it. Some starts at −1 moved metals or an O by 1 to 3 Å to make room for one, and how fast such a form arises is unknown. The learned potential followed up only the first round of those starts, and only where that gave a new or lower form. A formation energy has the Fermi level at the conduction edge, counts O from ½O₂ and H from ½H₂ at rest, and has Kumagai and Oba's correction for a charge's images. A level (q/q′) is the Fermi level at which those charges tie. Levels are counted from the same method's conduction edge in the perfect cell, with its atoms at rest, so a negative one is in the gap and a positive one in the band. That edge is at Γ, from a 2×2×2 mesh. Electrons that spread over more than a quarter of the atoms are the band's, and give no value. Atoms' shares and charges, lengths and harmonic wavenumbers are r²SCAN's. A free energy adds the ideal gas and three modes for each atom that comes or goes, and no other change in the film's vibrations or edges. To see whether the glass itself had relaxed, each full shell's form was undone, with any missing O put back in the best of up to 25 holes. A form one hop away wasn't, and may include such a gain. It's the end of one of the lowest few hops, and others may end lower. In, Ga and Zn count as bonded to O within 2.65, 2.35 and 2.5 Å, and to H within 2.45, 2.2 and 2.25. A bond to O is broken or made if it passes that by 0.15 Å on both sides. Coordinates are in Å from the O, the vacant site, the H or the middle of two H.", "film's_making": "The film is modelled by 8 cubic, periodic and stoichiometric cells of 162 atoms, with no surface and no hydrogen of their own. A learned potential cooled each from a melt, at 30 K/ps from 1,900 to 700 K, at no pressure. Most compositions were cooled more slowly, but those like this one then tend to crystallise. r²SCAN relaxed the cells to zero pressure, though a cube keeps a shear stress of about 1 GPa, and aged them: it put a vacancy (neutral, and +2) or a proton at each O, or a hydride beside each metal atom, relaxed, undid that and relaxed again, and kept any form that was over 0.04 eV lower with no O–O or metal–metal bond. A wider search can still find lower ones. A sputtered or ALD film isn't made so, and its structure may differ.", "known_errors": "At 34 sites r²SCAN's search was repeated with twice the effort and another seed. Of their 60 forms, 49 kept their energy within 0.05 eV. Seven came out lower, by up to 0.4 eV (about 30% of r²SCAN's gap), and four higher, by up to 0.75. Forms in five compositions were relaxed again in cells eight times as large, in r²SCAN at the lower cutoff and with no new search. Some bare vacancies then gave their electrons to the band, and fell by 0.4 to 1.5 eV (30% of r²SCAN's gap or more), so the small cell can hold forms that a film wouldn't. They were all three neutral ones whose filled level lay within 0.3 eV of the conduction edge, three of 13 from there to 0.7, and seven of nine at +1 within 0.6, but none of 13 deeper forms. With electrons kept at the defect, 39 levels moved by 0.05 eV (root mean square; 4% of that gap), and 81 formation energies by 0.06, but 20 others, in which more than five atoms move over 0.5 Å, by 0.18 (15%). At the same structures, 16 r²SCAN levels differed in VASP by 0.04 eV, and 40 formation energies by 0.07 (root mean squares; 3 and 5% of the gap). From each method's conduction edge, 29 levels lay on average 0.57 eV higher in r²SCAN than in the RPA with G₀W₀'s edge, and 0.40 higher in HSE06 (19 and 14% of G₀W₀'s gap). DD-PBE0's and HISS's differed from the RPA's by 2 and 5% of it (root mean squares), though their gaps are 17% wider. Those tests were made before starts that rearrange the film were added at −1. With about twice the starts, that form's energy then stayed within 0.05 eV at 11 of 16 sites, fell at two, by up to 0.7 eV (about half of r²SCAN's gap), and rose at three, by up to 0.5. In cells eight times as large, 20 forms with two electrons trapped beside one H were relaxed again too. Five of the nine whose filled level lay over r²SCAN's conduction edge or within 0.3 eV of it gave them to the band, but none of 11 deeper ones. With their electrons kept, their levels moved by 0.05 eV (root mean square; 3% of r²SCAN's gap). ", "lab_check": "We found no measured thermodynamic level or formation energy of this defect in an amorphous film, so those and their trends with composition are unchecked. In crystalline ZnO, r²SCAN makes H on an O site a shallow donor, as is observed. Five of hydrogen's harmonic wavenumbers in crystalline ZnO and In₂O₃ were 5.3% from measured ones in r²SCAN (root mean square, with the stretches' anharmonicity taken out), which just misses our bar of 5%. This defect's two were 8% low and 5% high. HSE06's gap of amorphous InGaZnO₄ is 21% under measured ones, and DD-PBE0's and HISS's are 8 to 9% over.", "cell": {"atoms": "In18 Ga18 Zn36 O90", "side_Å": 12.73, "film's_density_g/cm³": 5.67}, "site": "cell 4, site 85 (GaZn2), an O that was chosen at random, apart from its cell's others", "that_O_in_the_perfect_film": {"its_metals_(and_how_many_O_each_has)": "Ga at 1.82 Å (4 O), Zn at 1.92 Å (4 O), Zn at 1.95 Å (4 O)", "Bader_charge_e": -1.28, "electron's_potential_energy_over_the_mean_at_O_eV": 0.39, "atoms_within_3.5_Å_xyz": "O 0.00 0.00 0.00; Ga -0.58 -0.99 1.41; Zn -0.32 -0.80 -1.71; Zn 1.89 0.48 0.07; O 0.70 -2.34 1.61; O -0.83 0.08 2.86; O 1.52 -1.31 -2.21; O -2.38 -1.52 1.34; O 1.98 2.08 1.34; O -1.96 -1.80 -1.99; O 2.47 1.75 -1.39; O -0.27 0.44 -3.30; Zn 0.49 3.34 0.82; O 3.40 -0.72 0.08"}, "cell's_gap_eV": {"r²SCAN": 1.33, "HSE06": 2.48, "DD-PBE0": 3.46, "HISS": 3.37, "HSE06, relaxed": 2.56}, "calculated_static_permittivity_in_the_correction": 11.5, "charges": [{"charge": "+1", "starting_structures": "28", "hydrogen_is": "H on metal", "hydrogen": [{"nearest_O_Å": 2.788, "its_metals": "Ga at 1.66 Å (3 O), Zn at 1.77 Å (3 O)", "Bader_charge_e": -0.45}], "from_the_chosen_site_Å": 0.42, "film's_change": {"furthest_move": "O by 0.67 Å", "move_over_0.5_Å": "1 O and 1 Zn", "bonds_made": "1 In–O and 1 Zn–O"}, "atoms_within_3.5_Å_xyz": "H 0.00 0.00 0.00; Ga -0.33 -0.79 1.43; Zn -0.06 -0.59 -1.67; O 1.00 -2.04 1.62; O -2.11 -1.27 1.41; O -0.48 0.40 2.79; Zn 2.70 0.93 0.28; O 1.77 -1.02 -2.10; O -1.70 -1.54 -1.93; O -0.01 0.73 -3.16; Zn -2.28 -2.32 -0.22", "H's_wavenumbers_cm⁻¹": [1589, 868, 616], "formation_energy_eV": {"r²SCAN": 3.2, "HSE06": 3.34, "DD-PBE0": 3.79, "HISS": 4.02, "HSE06, relaxed": 3.37}, "of_which_the_images'_correction_in_r²SCAN_eV": 0.13, "a_lower_form_one_hop_away": {"hop": "from H on metal to a hydroxyl", "barrier_in_r²SCAN_eV": 1.14, "formation_energy_eV": {"r²SCAN": 2.61, "HSE06": 2.75, "DD-PBE0": 3.26, "HISS": 3.75, "HSE06, relaxed": 2.78}}, "to_add_for_a_free_energy_eV": {"for its O, against 0.2 bar of O₂": {"100 °C": -0.4}, "for its H, against 0.05 bar of H₂": {"100 °C": 0.31}, "note": "Those two gases can't be in equilibrium together. In H₂, water sets a far lower potential for O, which wasn't calculated."}}, {"charge": "0", "starting_structures": "12, of which 2 gave electrons to the conduction band", "hydrogen_is": "H on metal", "hydrogen": [{"nearest_O_Å": 2.67, "its_metals": "Ga at 1.66 Å (3 O), Zn at 1.70 Å (3 O)", "Bader_charge_e": -0.46}], "trapped_electrons": {"of_the_highest_filled_level": "Zn with 3 O has 23% (and gains 0.36 e), Zn with 3 O has 13% (and gains 0.16 e)", "closest_of_those_metals": "Zn–Zn at 2.74 Å, against 4.28 in the perfect film"}, "from_the_chosen_site_Å": 0.55, "film's_change": {"furthest_move": "Zn by 1.96 Å", "move_over_0.5_Å": "2 Zn, 3 O and 1 In", "bonds_broken": "3 Zn–O", "bonds_made": "1 In–O and 2 Zn–O"}, "trapped_electrons'_Kohn–Sham_level_eV": {"r²SCAN": 0.09, "HSE06": -0.34, "DD-PBE0": -1.19, "HISS": -0.78, "HSE06, relaxed": -0.43}, "formation_energy_eV": {"r²SCAN": 4.56, "HSE06": 4.54, "DD-PBE0": 4.62, "HISS": 5.0, "HSE06, relaxed": 4.53}}, {"charge": "−1", "starting_structures": "103, of which 49 gave electrons to the conduction band, 6 trapped their charge elsewhere in the film, 1 went to another place or bonding and 1 were passed over, as undoing such a form left the glass itself lower", "hydrogen_is": "H on metal", "hydrogen": [{"nearest_O_Å": 2.646, "its_metals": "Zn at 1.63 Å (3 O), Zn at 2.19 Å (3 O), In at 2.25 Å (5 O)", "Bader_charge_e": -0.45}], "trapped_electrons": {"of_the_highest_filled_level": "Ga with 3 O has 16% (and gains 0.75 e), Zn with 3 O has 10% (and gains 0.30 e), Zn with 3 O has 8% (and gains 0.21 e)", "closest_of_those_metals": "Ga–Zn at 2.64 Å, against 3.13 in the perfect film"}, "from_the_chosen_site_Å": 2.32, "film's_change": {"furthest_move": "Zn by 1.00 Å", "move_over_0.5_Å": "1 Zn", "bonds_broken": "1 Zn–O"}, "atoms_within_3.5_Å_xyz": "H 0.00 0.00 0.00; Zn -1.59 0.35 0.03; Zn 1.37 -1.67 -0.31; In -0.02 0.85 -2.08; O 1.47 -0.64 -2.10; O -1.43 2.06 -0.99; O -1.75 -0.46 -2.18; O 0.54 2.56 1.23; O -0.19 -2.82 -0.81; O -3.01 -0.44 0.86; Ga 1.26 -1.95 2.31; Ga -1.19 -2.23 -2.30", "H's_wavenumbers_cm⁻¹": [1507, 738, 652], "trapped_electrons'_Kohn–Sham_level_eV": {"r²SCAN": -0.54, "HSE06": -1.25, "DD-PBE0": -2.15, "HISS": -1.83, "HSE06, relaxed": -1.26}, "formation_energy_eV": {"r²SCAN": 4.77, "HSE06": 4.44, "DD-PBE0": 4.09, "HISS": 4.52, "HSE06, relaxed": 4.4}, "of_which_the_images'_correction_in_r²SCAN_eV": 0.11, "to_add_for_a_free_energy_eV": {"for its O, against 0.2 bar of O₂": {"100 °C": -0.4}, "for its H, against 0.05 bar of H₂": {"100 °C": 0.29}, "note": "Those two gases can't be in equilibrium together. In H₂, water sets a far lower potential for O, which wasn't calculated."}}], "level_(+1/−1)_from_the_conduction_edge_eV": {"r²SCAN": 0.79, "HSE06": 0.55, "DD-PBE0": 0.15, "HISS": 0.25, "HSE06, relaxed": 0.51}, "that_level_with_the_lower_forms_one_hop_away_eV": {"r²SCAN": 1.08, "HSE06": 0.85, "DD-PBE0": 0.42, "HISS": 0.39, "HSE06, relaxed": 0.81}, "stable_charge_at_the_conduction_edge,_before_any_hop": {"r²SCAN": "+1", "HSE06": "+1", "DD-PBE0": "+1", "HISS": "+1", "HSE06, relaxed": "+1"}, "those_methods_agree_on_it": true, "formation_energy_of_this_site's_vacancy_with_no_H,_before_any_settling_elsewhere,_by_charge_eV": {"+2": {"r²SCAN": 3.65, "HSE06": 3.99, "DD-PBE0": 4.85, "HISS": 5.02, "HSE06, relaxed": 4.05}, "0": {"r²SCAN": 3.75, "HSE06": 3.65, "DD-PBE0": 3.73, "HISS": 4.14, "HSE06, relaxed": 3.64}}, "energy_of_filling_it_from_H₂,_for_each_H,_with_electrons_at_the_conduction_edge_eV": {"from charge 0 to +1": {"r²SCAN": -0.55, "HSE06": -0.31, "DD-PBE0": 0.06, "HISS": -0.12, "HSE06, relaxed": -0.27}, "from charge +2 to +1": {"r²SCAN": -0.45, "HSE06": -0.65, "DD-PBE0": -1.06, "HISS": -1.0, "HSE06, relaxed": -0.68}}, "notes": ["At charge 0, in r²SCAN, HSE06 and relaxed HSE06, the highest filled level lies over the conduction edge or within 0.6 eV of it, so in a larger cell the band may take its electrons."], "note_on_the_runs": "A run of rough relaxations has up to four, with the time of all and the steps of the longest.", "run_times": ["rough r²SCAN relaxations of a search, in our DFT code, 13 runs (162 atoms): 55 to 324 s each on 8 vCPUs (AMD EPYC, Intel Xeon).", "relaxations with a learned potential, and not DFT, 2 runs (162 atoms): 4 to 6 s each on one shared H100.", "rough r²SCAN relaxations of a search, in our DFT code, 58 runs (162 atoms): 98 to 2,044 s each on 4 vCPUs (AMD EPYC, AMD EPYC 9755, Intel Xeon).", "r²SCAN relaxation and single point, in our DFT code, 5 runs (162 atoms): 177 to 695 s each on 8 vCPUs (AMD EPYC, AMD EPYC 9755, Intel Xeon).", "single points in HSE06, DD-PBE0, HISS, with the search for lower states, in our DFT code, 3 runs (162 atoms): 40 to 170 s each on one H100.", "HSE06 relaxation and single point, in our DFT code, 3 runs (162 atoms): 23 to 61 s each on one H100.", "single points in HSE06, DD-PBE0, HISS, with the search for lower states, in our DFT code, 2 runs (162 atoms): 38 to 41 s each on one H200.", "HSE06 relaxation and single point, in our DFT code, 2 runs (162 atoms): 19 to 25 s each on one H200.", "r²SCAN force constants by finite differences, in our DFT code, 3 runs (162 atoms): 202 to 335 s each on 8 vCPUs (AMD EPYC, AMD EPYC 9755).", "the molecule O₂ in each method, in our DFT code (2 atoms): 54 s on one H200.", "the molecule H₂ in each method, in our DFT code (2 atoms): 43 s on one H200.", "rough r²SCAN relaxations of a search, in our DFT code (162 atoms): 8 s on one H200.", "r²SCAN relaxation and single point, in our DFT code (162 atoms): 12 s on one H200.", "single points in r²SCAN, HSE06, DD-PBE0, HISS, with the search for lower states, in our DFT code (162 atoms): 126 s on one H200.", "single points in HSE06, with the search for lower states, in our DFT code (162 atoms): 39 s on one H200."]}